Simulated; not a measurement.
{"formula": "CsAg2I2Cl", "space_group": "Cmcm", "property": "orbital make-up of the electronic states", "method": {"name": "r²SCAN+rVV10, with Löwdin's projections of the states", "program": "our DFT code", "known_error": "In our tests on 61 crystals, our DFT code and VASP agreed within 0.05 eV on a centre and 1 point on a share nine times in ten, but another choice of orbitals often changes a share by 10 to 60% of itself, and typically moves a centre by 0.1 eV, or by 0.3 for an early metal's d and 0.7 for a metal's p."}, "notes": ["Our DFT code projects the states on free atoms' orbitals, made orthogonal by Löwdin's method, and our own script averages over energy, so counts and shares are approximate.", "A shell's centre is the mean energy of the middle 80% of its filled states, over all its element's atoms, and its marks are the means around their 10% and 90% points. Its count includes its share of the bonds, so a formally empty shell has one too.", "Energies are from the valence-band top, and states are counted down to −12 eV, or −17 for Cs 5p, I 5p and Cl 3p. A shell may have gaps between its marks, so its centre is a mean and needn't be a level. Weight in a distant band can pull a mark far out, and the centre too.", "The shares of the highest filled and the lowest empty state are means over any states that are degenerate with them. Those within 0.3 eV can differ, since a flatter band nearby can outweigh that state.", "The empty d shell of Cs isn't projected on, so the other atoms' shares take in part of that weight.", "These states are calculated without spin–orbit coupling, which would split Cs 5p and I 5p.", "The remaining notes are on the crystal's structure and ground state.", "r²SCAN+rVV10 puts Cu's and Ag's filled d levels too high, so such a compound's gap is typically 1 to 2 eV too narrow, and can close.", "With spin–orbit coupling a gap in r²SCAN+rVV10 is usually too narrow, so it needn't be nearer the real one than the gap without."], "caution": "Some of these results are doubtful; see the notes after them.", "values": {"filled_shells": {"Cs 5p": {"electrons_per_atom": 6.0, "centre_eV": -7.45, "lower_mark_eV": -7.5, "upper_mark_eV": -7.4}, "Ag 4d": {"electrons_per_atom": 9.9, "centre_eV": -2.58, "lower_mark_eV": -3.8, "upper_mark_eV": -0.8}, "I 5p": {"electrons_per_atom": 5.5, "centre_eV": -1.41, "lower_mark_eV": -3.4, "upper_mark_eV": -0.2}, "Cl 3p": {"electrons_per_atom": 5.6, "centre_eV": -2.82, "lower_mark_eV": -4.1, "upper_mark_eV": -0.7}}, "shares_within_0.3_eV_of_the_valence_band_top_percent": {"I 5p": 70, "Ag 4d": 22, "Cl 3p": 6, "the rest": 2}, "shares_within_0.3_eV_of_the_conduction_band_bottom_percent": {"I 5p": 15, "Cl 3p": 4, "Ag 4d": 1, "the rest": 80}, "shares_of_the_highest_filled_state_percent": {"I 5p": 81, "Ag 4d": 18, "the rest": 1}, "shares_of_the_lowest_empty_state_percent": {"I 5p": 12, "Cl 3p": 3, "Ag 4d": 1, "the rest": 83}}, "structure": {"cell": {"a": 11.224, "b": 13.139, "c": 5.862}, "sites": [["Cs", "4c", 0, 0.2166, 0.25], ["Ag", "8e", 0.332, 0, 0], ["I", "8g", 0.2017, 0.8589, 0.25], ["Cl", "4c", 0, 0.601, 0.25]], "relaxed_in": "r²SCAN+rVV10", "starting_structure": "a calculated one from the Alexandria database"}, "ground_state": {"method": "r²SCAN+rVV10", "program": "our DFT code", "energy_above_hull_meV_per_atom": 49, "magnetic_order": "none"}, "notes_on_the_results": {"notes": ["The highest energy at which Cs 5p holds most of the states is −7.32 eV, and the next band begins 2.85 eV above that.", "The rest of the states lies in shells that aren't named, such as most elements' outer s, or in no orbital, as between the atoms. At the conduction-band bottom it is so large that the named shells are a poor description. Most metals' empty p shells aren't projected on, so their neighbours' counts and shares take in part of that weight."]}, "run_times": {"this_property": ["Our DFT code, r²SCAN+rVV10 single point with density of states (12 atoms, 45 k-points, 490-point k-mesh for the density of states): 16 s on 16 vCPUs (AMD EPYC)."]}}